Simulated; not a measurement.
{"formula": "K4TlI5", "space_group": "I4/mmm", "property": "relaxed structure and formation energy", "method": {"name": "r²SCAN+rVV10", "program": "our DFT code"}, "notes": ["A learned potential took the relaxation's first steps, and DFT finished it. No distortion of lower symmetry was looked for, except any that an order of spins or orbitals brings, so the crystal may be unstable against one.", "The values with spin–orbit coupling rest on a further run, with no atom moved. All the others leave it out. In our tests on six compounds, our DFT code and VASP differed by 0.01 eV per atom on average in the coupling's effect on the formation energy.", "The hull is built from a list of measured and predicted phases of these elements, in the same method. Most of those were relaxed by a learned potential and then loosely by DFT, which in a few left the potential's cell as it was.", "Without spin–orbit coupling, which lowers free atoms of Tl, Pb, Bi and Po, the cohesive energy is too high.", "A label such as K1 counts that element's sites, in the structure's order.", "The formation energy is relative to bcc K, hcp Tl and solid I₂.", "Our list of phases has no other structure of this formula, so none was compared.", "Without spin–orbit coupling, the gap in r²SCAN+rVV10 of a halide of Tl or Pb is typically about 10% too narrow.", "With spin–orbit coupling a gap in r²SCAN+rVV10 is usually too narrow, so it needn't be nearer the real one than the gap without."], "values": {"formation_energy_eV_per_atom": -1.496, "energy_above_hull_meV_per_atom": 4, "cohesive_energy_eV_per_atom": 2.83, "band_gap_eV": 3.0, "gap_is_direct": true, "least_direct_gap_eV": 3.0, "density_g_per_cm3": 3.86, "volume_Å3_per_atom": 42.78, "magnetic_order": "none", "formation_energy_with_spin_orbit_eV_per_atom": -1.467, "band_gap_with_spin_orbit_eV": 2.59, "least_direct_gap_with_spin_orbit_eV": 2.59, "dimensions_of_bonding": 3, "is_polar": false, "nearest_neighbours_Å": {"K–I": 3.48, "Tl–I": 3.5}, "neighbours": {"K1": "6 I at 3.50 Å [KI₆ octahedron]", "K2": "6 I (1 at 3.48, 4 at 3.50 and 1 at 3.51 Å) [KI₆ octahedron]", "Tl": "6 I at 3.50 Å [TlI₆ octahedron]", "I1": "2 K at 3.48 Å and 4 Tl at 3.50 Å", "I2": "5 K at 3.50 Å and 1 Tl at 3.50 Å", "I3": "6 K (5 at 3.50 and 1 at 3.51 Å)"}, "lowest_mixture_of_other_formulas": [{"formula": "KI", "space_group": "Fm-3m", "share_of_atoms": 0.8, "formation_energy_eV_per_atom": -1.693, "structure_is_from": "the Materials Project"}, {"formula": "TlI", "space_group": "Cmcm", "share_of_atoms": 0.2, "formation_energy_eV_per_atom": -0.724, "structure_is_from": "the Materials Project"}], "energy_above_that_mixture_meV_per_atom": 4}, "structure": {"cell": {"a": 4.944, "c": 35.001}, "sites": [["K", "4e", 0, 0, 0.2001], ["K", "4e", 0, 0, 0.4005], ["Tl", "2a", 0, 0, 0], ["I", "2b", 0, 0, 0.5], ["I", "4e", 0, 0, 0.1], ["I", "4e", 0, 0, 0.3002]], "relaxed_in": "r²SCAN+rVV10", "before_relaxation": {"source": "a calculated one from the Alexandria database", "space_group": "I4/mmm", "cell": {"a": 5.054, "c": 35.799}, "sites": [["K", "4e", 0, 0, 0.2], ["K", "4e", 0, 0, 0.4004], ["Tl", "2a", 0, 0, 0], ["I", "2b", 0, 0, 0.5], ["I", "4e", 0, 0, 0.0998], ["I", "4e", 0, 0, 0.3001]]}}, "notes_on_the_results": {"notes": ["Through its 6 I, Tl shares edges with 4 Tl, and corners with 4 Tl (Tl–I–Tl 180°). That count leaves out K.", "The relaxed crystal is itself among the listed phases, one from Alexandria.", "No moments survive from a start with parallel spins.", "The band gap is direct, at the zone-boundary point k = (0.5, 0, 0.5). Here k is in the reciprocal axes of the conventional cell."], "on_the_method": {"known_error": "On compounds with a large volume per atom in our tests, it missed measured formation enthalpies by 0.06 eV per atom and volumes by 1.7% on average. Its competing phases and elements may have used any of our builds. Put on one zero, their energies agreed within 0.13 meV per atom in nine of ten, but about one magnetic run in fifty ended in another state."}}, "run_times": {"relaxation_and_ground_state": ["The learned potential PET-MAD, first guess at the structure, which DFT may not use (10 atoms): 11 s on 4 vCPUs (AMD EPYC).", "Our DFT code, r²SCAN+rVV10 single point, 2 runs (10 atoms, 25 k-points): 10 s and 21 s (spin-polarised) on 4 vCPUs (Intel Xeon).", "Our DFT code, r²SCAN+rVV10 relaxation (10 atoms, 25 k-points, 5 steps): 27 s on 4 vCPUs (Intel Xeon).", "Our DFT code, r²SCAN+rVV10 relaxation (10 atoms, 128 k-points, 2 steps): 7 s on 16 vCPUs (Intel Xeon).", "Our DFT code, r²SCAN+rVV10 single point with band energies, 2 runs (10 atoms, 25 k-points): 20 s (bands at 17 k-points) and 29 s (bands at 31 k-points) on 4 vCPUs (Intel Xeon).", "Our DFT code, r²SCAN+rVV10+SOC single point with band energies, 2 runs (10 atoms, 25 k-points): 11 s (with a search for the band edges over many further k-points) and 14 s (bands at 9 k-points) on 16 vCPUs (Intel Xeon).", "Together these used 16 vCPU-minutes."]}}